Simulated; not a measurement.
{"formula": "Ca3AsCl3", "space_group": "Pm-3m", "property": "point defect", "of": {"defect": "As vacancy"}, "method": {"name": "r²SCAN+rVV10 supercell at one k-point, searched from several starting structures in PBEsol, corrected for its size, and set against HSE06's band edges", "program": "VASP 6.6.1, with our DFT code for the band edges and the permittivity, and pydefect 0.10.1 for the correction", "known_error": "Seven anion vacancies' levels were 0.6 eV from measured ones on average; formation energies were 0.5 eV off for Schottky and Frenkel pairs, nearly all in halides, and a like calculation of neutral oxygen vacancies was 0.8 eV off."}, "notes": ["The remaining notes are on the crystal's structure and ground state.", "The gap in r²SCAN+rVV10 is typically 20 to 30% too narrow, by our tests."], "caution": "Some of these results are doubtful; see the notes after them.", "values": {"host_band_gap_eV": 2.73, "stable_charges": [2, 1, 0], "further_charges_may_be_stable": true, "transition_levels": [{"charges": "+2/+1", "above_valence_band_eV": 0.49, "below_conduction_band_eV": 2.24}, {"charges": "+1/0", "above_valence_band_eV": null, "below_conduction_band_eV": null}], "formation_energy_with_fermi_level_at_valence_band_top_eV": {"+3": -0.88, "+2": -1.77, "+1": -1.29, "0": null}, "formation_energy_with_fermi_level_in_mid_gap_eV": 0.08, "growth_for_these_energies": {"favours_the_defect": "most", "chemical_potentials_from_elements_at_0_K_eV": {"As": -3.86}, "in_equilibrium_with": ["elemental Ca", "solid CaCl₂ (structure by analogy)"]}, "opposite_growth": {"chemical_potentials_from_elements_at_0_K_eV": {"As": -0.15}, "in_equilibrium_with": ["solid CaAsCl (structure by analogy)"], "adds_to_formation_energy_eV": 3.72}, "unpaired_electrons": {"+2": 1, "+1": 0}, "capture_of_a_carrier": {"charge_before": 2, "captures": "electron", "zero_phonon_line_eV": 2.24, "relaxation_energy_eV": 0.45, "mean_phonon_energy_meV": 29, "huang_rhys_factor": 15.4, "classical_barrier_to_nonradiative_capture_eV": 1.79, "emission_peak_if_radiative_eV": 1.79, "emission_width_at_300_K_eV": 0.38}}, "structure": {"cell": {"a": 5.716}, "sites": [["Ca", "3c", 0, 0.5, 0.5], ["As", "1b", 0.5, 0.5, 0.5], ["Cl", "3d", 0.5, 0, 0]], "relaxed_in": "r²SCAN+rVV10", "starting_structure": "a calculated one from the Materials Project"}, "ground_state": {"method": "r²SCAN+rVV10", "program": "our DFT code", "energy_above_hull_meV_per_atom": 0, "magnetic_order": "none"}, "notes_on_the_results": {"notes": ["Charges from +3 to −1 were calculated, in a supercell of 56 atoms whose images lie 11.4 Å apart. There, at one k-point, VASP relaxed eleven defect structures with PBEsol, and then, with r²SCAN+rVV10, the best at each charge that the defect held. A relaxation stops, often at its first step in the second functional, once it is predicted to gain under 4 meV more in the first or 8 meV in the second, and that gain is counted. One that runs out of steps may have up to 50 meV left. The size correction (after Kumagai and Oba) uses a static permittivity of 9.4.", "Aligned by the mean electrostatic potential, HSE06's valence-band top lies 0.29 eV below r²SCAN+rVV10's, and its conduction-band bottom 0.31 eV above r²SCAN+rVV10's, whose gap is 2.12 eV with the supercell's settings. Unless it is said below, a deep level stays put while those edges move, so its depth changes by that edge's shift.", "The level (+1/0) isn't settled: at a charge of 0, the search for a trapped electron found only one that has at most a quarter of its orbital on any one atom, and whose depth this method can't give. It isn't known whether the defect can turn negative.", "At a charge of +2, with one unpaired electron and 56% of the atoms' spin on six Ca, its 6 nearest Ca (at first 2.86 Å away) move about 0.1 Å outwards. At a charge of +1, its 6 nearest Ca (at first 2.86 Å away) move by under 0.05 Å on average.", "At a charge of +2 the defect can capture an electron from the conduction-band bottom, which frees 2.24 eV. The atoms then move, by 1.7 amu^½ Å in mass-weighted distance, and give 0.45 eV to phonons, so the emission peaks at 1.79 eV. Of that relaxation, 0.24 eV is the correction for the cell's size, mostly for the ions' polarisation beyond it. The motion and its forces are only those within the cell. By the forces that set off that motion, the phonons' mean energy is 29 meV, and so the Huang–Rhys factor is 15. That makes the band 0.27 eV wide at half its height in the cold, and 0.38 eV at 300 K. The two states' parabolas cross 1.8 eV up, which is the classical barrier to capture without light. Any error in HSE06's gap passes into these energies. Stiff modes rule the phonons' mean energy, so the Huang–Rhys factor is a lower bound. In our tests in GaN, this method's emission peaks were 0.15 to 0.9 eV too low.", "These further numbers aren't settled. A state at a charge of 0 isn't counted, since a carrier might trap itself more deeply. If it is counted, then by r²SCAN+rVV10's own states, at +3, +2, +1, 0 and −1, (+1/0) lies 0.41 eV below the conduction-band bottom. At a charge of 0 the search for a trapped electron found one that is bound by 0.46 eV, but only 12% of it lies on its leading atom. The distortion that traps the electron costs 0.44 eV, so that its light would peak at 1.83 eV.", "With the Fermi level at the valence-band top, Cl on As's site and a distant vacancy of Cl together cost 1.6 eV less, so there this vacancy may turn into such a pair.", "These numbers aren't settled, and are only for information. With the Fermi level at the valence-band top, the formation energy came out at 1.34 eV or less at a charge of 0. A bound isn't a run's energy, but that of the next charge with a weakly bound carrier added.", "With the Fermi level at the valence-band top, the formation energy is 4.55 eV at a charge of −1. By these runs that charge is never stable, and in a larger cell the defect may not keep it.", "Cl₂ is taken as no richer than at 1000 K and 1 bar, and all else is at 0 K. With the Fermi level less than 1.29 eV above the valence-band top its energy is below zero, so it would form until it had pushed the Fermi level back.", "HSE06 often makes so wide a gap too narrow, by a few tenths of an eV or, in the widest, by over 2 eV, so levels may lie further from one edge or both than is given, and one just inside the true gap may be missed. The edges' error also passes into the formation energies of charged states, and of those with a shallow or localised carrier."]}, "run_times": {"this_property": ["Our DFT code, r²SCAN single point, 2 runs (7 atoms): 3 s (54 k-points) and 5 s (256 k-points) on 4 vCPUs (Intel Xeon).", "Our DFT code, r²SCAN single point with band energies, 3 runs (7 atoms): from 3 s (54 k-points, bands at 3 k-points) to 6 s (54 k-points, bands at 36 k-points) on 4 vCPUs (Intel Xeon), summing to 13 s.", "Our DFT code, HSE06 single point (7 atoms, 54 k-points): 40 s on 16 vCPUs (Intel Xeon).", "Our DFT code, r²SCAN DFPT Γ-point phonons, permittivity and Born charges with their ground state (7 atoms, 5×5×5 k-mesh, 6×6×6 k-mesh for the field's response in a reduced basis): 52 s on 16 vCPUs (Intel Xeon).", "pydefect, finite-size charge corrections, 18 runs: 2 to 4 s each on 4 vCPUs (AMD EPYC), summing to 44 s.", "Its runs, timed or not, include those on the perfect crystal, and any on an element, but not those behind its hull of competing phases."]}}